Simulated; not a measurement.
{"material": "NbIr₃ on c-BN(001)", "family": "contacts to nitride semiconductors", "design": {"semiconductor": "c-BN", "face": "(001)", "contact": "NbIr3"}, "name": "NbIr₃ on c-BN(001)", "semiconductor": "c-BN", "semiconductor_face": "(001)", "contact": "NbIr3", "contact_structure": "relaxed from COD 1538111", "contact_space_group": "Pm-3m", "spin": "none, so any magnetic order is left out", "terminating_element": null, "segregated_element": null, "method": "Periodic cells of alternating semiconductor and contact, each with two interfaces and its own orientation of the contact, which takes the strain. The learned potential PET-MAD chose each cell's endings and arrangement. Our DFT code then relaxed all but the semiconductor's middle in r²SCAN (PAW, 480 eV). A barrier joins r²SCAN's Fermi level to the bulk's HSE06 band edges through the electrostatic potential in that middle, with spin–orbit coupling in the valence edge. It and the interface energy are means of the cell's two interfaces. The interface energy is against the bulk semiconductor and the strained contact, whose strain energy is the learned potential's, at the chemical potentials given, and against the pure element for any added atoms. A relaxation has settled once its forces are under 0.12 eV/Å and the next step promises under 0.03 eV, or once they are under 0.35 eV/Å and two steps have gained under 0.03 eV.", "check_against_measurements": {"summary": "This method failed its comparison with measurements on such contacts. Against published electron barriers of 13 contacts on GaN and AlN, it was 1.16 eV off (root mean square), though studies of n-type and p-type layers differ by more than that among themselves. Within one study, the difference between two contacts was 1.00 eV off, which is worse than the 0.42 eV of predicting none. AlGaN₂, BN, most compounds and interface energies are unchecked. That comparison came before the search was made to favour stoichiometric faces, and a rerun of most of its cases was still worse than predicting none. The calculated gaps of GaN and AlN are 3.15 and 5.61 eV, against a measured 3.43 (Liu et al., MRS Proceedings) and 6.02 (Physical Review B 82, 075208, 2010). So these values are this method's, and aren't known to be a real contact's.", "properties": {}}, "notes": ["with one cell, the barrier is that of the arrangement found, and another search could give a different one", "every interface is clean and at 0 K; the search lets the outer 3 to 4 Å of each crystal mix, which for a reactive metal can take up most or all of the contact, as that may be only 11 Å thick", "the search is short and can miss the lowest arrangement, and the barriers have no image lowering or band bending", "the k-mesh is shifted to leave out the zone's centre, so states at a band's very edge aren't sampled; a negative barrier means that the Fermi level lies in the band, and its size is rough", "VASP supplied the band edges' small steps from the k-mesh to the true extrema, and the spin–orbit shift"], "electron_barrier_eV": 3.65, "hole_barrier_eV": 2.13, "hse06_band_gap_eV": 5.78, "interface_energy_J_per_m2": 4.51, "values_are": "means over the cells", "cells_without_a_result": 0, "barrier_standard_error_eV": 0.27, "barrier_standard_error_is": "from the 0.27 eV by which such a contact's cells usually scatter", "chemical_potentials_against_the_elements_eV": {"B": -1.32, "N": -1.32, "Nb": -1.35, "Ir": -0.45}, "cells": [{"contact_face": "(100)", "contact_strains_percent": [3.6, 3.6], "area_angstrom2": 32.6, "formula": "B48Ir20N49Nb8", "electron_barrier_eV": 3.65, "hole_barrier_eV": 2.13, "interface_energy_J_per_m2": 4.51, "rough_electron_barriers_at_the_semiconductors_upper_and_lower_faces_from_the_field_in_its_middle_eV": [3.53, 3.77], "k_mesh": [6, 6, 1], "largest_force_eV_per_angstrom": 0.332, "relaxation_settled": true, "thickest_mixed_layer_angstrom": 0.0, "contact_atoms": 28, "contact_atoms_over_3.6_angstrom_from_the_semiconductors": 14, "structure_from_the_learned_potential": {"lattice_angstrom": [[2.555, 5.11, 0.0], [-5.11, 2.555, 0.0], [-0.961, -0.218, 31.4]], "species": ["Ir", "Ir", "Ir", "Ir", "Ir", "Nb", "Nb", "Ir", "N", "N", "N", "N", "B", "B", "B", "B", "B", "N", "N", "N", "N", "N", "B", "B", "B", "B", "B", "N", "N", "N", "N", "N", "B", "B", "B", "B", "B", "N", "N", "N", "N", "N", "B", "B", "B", "B", "B", "N", "N", "N", "N", "N", "B", "B", "B", "B", "B", "N", "N", "N", "N", "N", "B", "B", "B", "B", "B", "N", "N", "N", "N", "N", "B", "B", "B", "B", "B", "N", "N", "N", "N", "N", "B", "B", "B", "B", "B", "N", "N", "N", "N", "N", "B", "B", "B", "B", "B", "N", "N", "N", "N", "N", "B", "B", "B", "Nb", "Ir", "Nb", "Ir", "Ir", "Ir", "Ir", "Ir", "Nb", "Nb", "Ir", "Ir", "Ir", "Ir", "Ir", "Ir", "Nb", "Nb", "Ir", "Ir"], "cartesian_positions_angstrom": [[-0.922, 1.94, -11.658], [0.426, 4.504, -11.596], [-3.389, 3.239, -11.501], [-2.211, 5.813, -11.438], [-1.3, 3.845, -9.702], [-0.388, 6.417, -9.499], [0.42, 1.456, -9.419], [1.306, 4.483, -9.065], [-1.284, 2.487, -8.139], [-1.314, 5.133, -8.093], [-3.793, 2.623, -8.09], [1.254, 2.697, -8.01], [-5.022, 2.51, -7.241], [-2.53, 2.571, -7.228], [-2.57, 5.131, -7.23], [-0.085, 5.058, -7.228], [-0.026, 2.566, -7.195], [0.014, 6.365, -6.327], [-0.022, 1.253, -6.326], [-2.552, 3.837, -6.309], [-2.545, 6.389, -6.295], [-0.027, 3.826, -6.286], [-3.833, 3.829, -5.419], [-1.268, 6.387, -5.402], [-1.28, 1.26, -5.417], [1.278, 3.838, -5.408], [-1.3, 3.842, -5.392], [1.277, 2.553, -4.514], [-3.827, 2.556, -4.511], [1.278, 5.105, -4.508], [-1.277, 2.548, -4.512], [-1.276, 5.115, -4.502], [0.003, 5.114, -3.604], [-2.552, 2.554, -3.61], [-2.552, 5.111, -3.606], [0.0, 0.0, -3.606], [0.001, 2.552, -3.607], [0.0, 6.387, -2.71], [-2.555, 3.832, -2.71], [-2.555, 6.387, -2.71], [0.0, 1.278, -2.71], [0.0, 3.832, -2.71], [1.278, 3.832, -1.807], [-1.278, 1.278, -1.807], [-1.278, 3.832, -1.807], [-1.278, 6.387, -1.807], [-3.832, 3.832, -1.807], [1.278, 5.11, -0.903], [-1.278, 2.555, -0.903], [-1.278, 5.11, -0.903], [-3.832, 2.555, -0.903], [-3.832, 5.11, -0.903], [-2.555, 5.11, 0.0], [0.0, 0.0, 0.0], [0.0, 2.555, 0.0], [0.0, 5.11, 0.0], [-2.555, 2.555, 0.0], [-2.555, 6.387, 0.903], [0.0, 1.278, 0.903], [0.0, 3.832, 0.903], [0.0, 6.387, 0.903], [-2.555, 3.832, 0.903], [-1.278, 3.832, 1.807], [-1.278, 6.387, 1.807], [-3.832, 3.832, 1.807], [1.278, 3.832, 1.807], [-1.278, 1.278, 1.807], [-1.278, 5.11, 2.71], [-3.832, 2.555, 2.71], [-3.832, 5.11, 2.71], [1.278, 5.11, 2.71], [-1.278, 2.555, 2.71], [0.004, 2.553, 3.608], [-0.0, 5.108, 3.614], [-2.554, 2.557, 3.61], [-2.555, 5.111, 3.609], [0.0, -0.004, 3.608], [-2.556, 6.388, 4.515], [0.003, 1.273, 4.503], [-0.001, 3.826, 4.511], [-2.557, 3.831, 4.507], [-0.001, 6.392, 4.506], [-1.281, 3.833, 5.406], [-1.28, 6.4, 5.411], [-1.273, 1.283, 5.399], [-3.832, 3.832, 5.411], [1.279, 3.839, 5.415], [-1.288, 2.552, 6.292], [-1.286, 5.119, 6.3], [-3.836, 5.1, 6.308], [1.284, 5.125, 6.314], [-3.837, 2.567, 6.328], [-0.014, 5.151, 7.168], [-0.006, 2.516, 7.18], [-2.568, 5.112, 7.228], [-2.577, 2.534, 7.238], [-5.075, 2.571, 7.265], [0.025, 3.812, 8.074], [-2.468, 3.817, 8.083], [-2.573, 6.37, 8.119], [-0.01, 6.37, 8.125], [-0.056, 1.335, 8.143], [-1.229, 3.848, 8.808], [1.293, 3.966, 8.867], [-1.313, 1.08, 8.885], [-1.29, 6.391, 10.035], [-2.425, 3.652, 10.376], [0.187, 2.195, 10.408], [1.314, 4.955, 10.617], [-0.625, 4.315, 12.251], [-3.078, 5.539, 12.271], [-4.351, 2.97, 12.279], [-1.877, 1.805, 12.266], [-1.156, 6.171, 14.226], [0.027, 2.414, 14.157], [-2.486, 3.643, 14.21], [1.348, 4.932, 14.152], [-4.401, 3.021, 16.058], [-0.55, 4.29, 16.078], [-1.836, 1.744, 16.108], [-3.129, 5.572, 16.044], [-1.3, 6.17, 18.027], [0.114, 2.378, 17.992], [-2.489, 3.706, 17.994], [1.392, 4.902, 17.987]]}, "structure_relaxed_in_r2scan": {"lattice_angstrom": [[2.555, 5.11, 0.0], [-5.11, 2.555, 0.0], [-1.02, -0.301, 31.285]], "species": ["Ir", "Ir", "Ir", "Ir", "Ir", "Nb", "Nb", "Ir", "N", "N", "N", "N", "B", "B", "B", "B", "B", "N", "N", "N", "N", "N", "B", "B", "B", "B", "B", "N", "N", "N", "N", "N", "B", "B", "B", "B", "B", "N", "N", "N", "N", "N", "B", "B", "B", "B", "B", "N", "N", "N", "N", "N", "B", "B", "B", "B", "B", "N", "N", "N", "N", "N", "B", "B", "B", "B", "B", "N", "N", "N", "N", "N", "B", "B", "B", "B", "B", "N", "N", "N", "N", "N", "B", "B", "B", "B", "B", "N", "N", "N", "N", "N", "B", "B", "B", "B", "B", "N", "N", "N", "N", "N", "B", "B", "B", "Nb", "Ir", "Nb", "Ir", "Ir", "Ir", "Ir", "Ir", "Nb", "Nb", "Ir", "Ir", "Ir", "Ir", "Ir", "Ir", "Nb", "Nb", "Ir", "Ir"], "cartesian_positions_angstrom": [[-0.873, 2.005, -11.649], [0.494, 4.575, -11.578], [-3.313, 3.306, -11.495], [-2.124, 5.874, -11.463], [-1.25, 3.876, -9.713], [-0.364, 6.411, -9.512], [0.451, 1.457, -9.438], [1.362, 4.48, -9.061], [-1.275, 2.498, -8.163], [-1.293, 5.156, -8.092], [-3.82, 2.607, -8.107], [1.266, 2.689, -8.031], [-5.023, 2.513, -7.208], [-2.528, 2.57, -7.246], [-2.553, 5.136, -7.235], [-0.045, 5.064, -7.245], [-0.015, 2.581, -7.197], [0.022, 6.373, -6.34], [-0.017, 1.26, -6.335], [-2.549, 3.834, -6.324], [-2.542, 6.394, -6.291], [-0.015, 3.84, -6.295], [-3.828, 3.821, -5.43], [-1.26, 6.372, -5.413], [-1.277, 1.261, -5.427], [1.279, 3.828, -5.413], [-1.284, 3.833, -5.411], [1.27, 2.543, -4.516], [-3.822, 2.546, -4.52], [1.282, 5.102, -4.512], [-1.282, 2.545, -4.516], [-1.283, 5.101, -4.504], [0.0, 5.109, -3.613], [-2.551, 2.554, -3.612], [-2.559, 5.111, -3.609], [0.007, -0.001, -3.614], [-0.007, 2.555, -3.614], [0.0, 6.387, -2.71], [-2.555, 3.832, -2.71], [-2.555, 6.387, -2.71], [0.0, 1.278, -2.71], [0.0, 3.832, -2.71], [1.278, 3.832, -1.807], [-1.278, 1.278, -1.807], [-1.278, 3.832, -1.807], [-1.278, 6.387, -1.807], [-3.832, 3.832, -1.807], [1.278, 5.11, -0.903], [-1.278, 2.555, -0.903], [-1.278, 5.11, -0.903], [-3.832, 2.555, -0.903], [-3.832, 5.11, -0.903], [-2.555, 5.11, 0.0], [0.0, 0.0, 0.0], [0.0, 2.555, 0.0], [0.0, 5.11, 0.0], [-2.555, 2.555, 0.0], [-2.555, 6.387, 0.903], [0.0, 1.278, 0.903], [0.0, 3.832, 0.903], [0.0, 6.387, 0.903], [-2.555, 3.832, 0.903], [-1.278, 3.832, 1.807], [-1.278, 6.387, 1.807], [-3.832, 3.832, 1.807], [1.278, 3.832, 1.807], [-1.278, 1.278, 1.807], [-1.278, 5.11, 2.71], [-3.832, 2.555, 2.71], [-3.832, 5.11, 2.71], [1.278, 5.11, 2.71], [-1.278, 2.555, 2.71], [0.002, 2.558, 3.613], [-0.002, 5.111, 3.614], [-2.555, 2.554, 3.612], [-2.556, 5.105, 3.613], [0.001, 0.002, 3.613], [-2.56, 6.386, 4.513], [0.003, 1.278, 4.511], [-0.003, 3.836, 4.518], [-2.56, 3.829, 4.516], [-0.004, 6.389, 4.516], [-1.285, 3.826, 5.417], [-1.288, 6.39, 5.42], [-1.274, 1.28, 5.412], [-3.833, 3.833, 5.427], [1.278, 3.833, 5.422], [-1.288, 2.549, 6.304], [-1.296, 5.113, 6.311], [-3.84, 5.102, 6.321], [1.281, 5.118, 6.316], [-3.834, 2.558, 6.341], [-0.017, 5.149, 7.172], [-0.01, 2.512, 7.195], [-2.574, 5.114, 7.248], [-2.57, 2.532, 7.249], [-5.079, 2.571, 7.276], [0.035, 3.822, 8.065], [-2.461, 3.813, 8.11], [-2.584, 6.371, 8.144], [-0.01, 6.368, 8.136], [-0.062, 1.334, 8.168], [-1.214, 3.84, 8.804], [1.294, 3.962, 8.874], [-1.319, 1.119, 8.889], [-1.283, 6.361, 10.043], [-2.388, 3.62, 10.357], [0.158, 2.237, 10.515], [1.324, 4.949, 10.618], [-0.613, 4.332, 12.195], [-3.021, 5.533, 12.204], [-4.31, 2.904, 12.182], [-1.898, 1.773, 12.226], [-1.175, 6.18, 14.208], [0.064, 2.364, 14.126], [-2.491, 3.641, 14.142], [1.371, 4.914, 14.095], [-4.406, 3.01, 15.974], [-0.544, 4.27, 15.98], [-1.808, 1.725, 16.0], [-3.116, 5.555, 15.975], [-1.272, 6.15, 17.969], [0.099, 2.355, 17.921], [-2.446, 3.676, 17.867], [1.398, 4.882, 17.906]]}}], "notes_on_the_results": {"known_limit": "This design's search didn't favour stoichiometric faces.", "notes": ["the chemical potentials given are in the middle of the range that the two crystals allow; the search could add or remove atoms at those, as if from a reservoir, and the interface energy includes what that gained; had the two crystals been their only source, with pure elements left over, the same cells would give about 5.3 J/m², or less if those elements reacted in turn"]}, "run_times": ["structure search with the learned potential PET-MAD (125 atoms): 666 s on 16 vCPUs (AMD EPYC).", "r²SCAN relaxation in our DFT code (125 atoms): 138 s on 16 vCPUs (AMD EPYC).", "r²SCAN single point in our DFT code (125 atoms): 475 s on 16 vCPUs (AMD EPYC)."]}